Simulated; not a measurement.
{"formula": "LiCrW2O8", "space_group": "C2/c", "property": "infrared spectrum", "method": {"name": "r²SCAN+U (U = 1 eV on Cr and 3 eV on W), from the harmonic vibrations at Γ and the Born charges, with those charges from Berry phases, and with the electronic permittivity in HSE06", "program": "dft", "known_error": "In our tests of r²SCAN on 200 measured infrared and Raman lines of 41 crystals, half of the frequencies were within 1.6% and nine in ten within 7%, soft ones worst, but no intensity was compared with a measurement; none of those tests was on a magnet."}, "notes": ["In our tests HSE06's electronic permittivity was 5% below the measured one in MnO, and 7 to 25% below PBEsol+U's in four oxides.", "By symmetry, the optical modes are 17Ag + 19Bg, seen in Raman spectra alone; and 16Au + 17Bu, seen in infrared spectra alone.", "Only a few kinds of bond are examined in naming a mode's motion, so it may also stretch others.", "The lines are at their harmonic, transverse frequencies. Stability away from Γ wasn't calculated. Intensities are areas, averaged over directions and for a mole of the formula as it's written. A relative one has the largest as 100, and is null where symmetry forbids the line. Brackets give the direction of the field that is absorbed. Only the main shares of the kinetic energy are given.", "The values leave out spin–orbit coupling.", "The remaining notes are on the crystal's structure and ground state.", "In our tests on oxides, the gap in r²SCAN with a U missed measured ones by 0.5 eV on average, and was about as often too wide as too narrow.", "r²SCAN+U can choose the wrong magnetic order, or give one to a crystal that really has none."], "structure": {"cell": {"a": 9.236, "b": 11.37, "c": 4.888, "beta": 90.41}, "sites": [["Li", "4e", 0, 0.1541, 0.25], ["Cr", "4e", 0, 0.6749, 0.25], ["W", "8f", 0.2494, 0.4086, 0.2597], ["O", "8f", 0.1183, 0.3187, 0.085], ["O", "8f", 0.1228, 0.1955, 0.6048], ["O", "8f", 0.135, 0.4399, 0.5815], ["O", "8f", 0.1465, 0.0476, 0.051]], "relaxed_in": "r²SCAN+U (U = 1 eV on Cr and 3 eV on W)", "starting_structure": "a calculated one from the Materials Project"}, "values": {"infrared_active_lines": 33, "strongest_line_cm-1": 757, "its_intensity_km_per_mol": 2661, "total_intensity_km_per_mol": 14027, "highest_polar_longitudinal_frequency_cm-1": 938, "lines": [{"frequency_cm-1": 95, "symmetry": "Bg", "relative_intensity": null, "raman_active": true, "kinetic_energy": "W 81%"}, {"frequency_cm-1": 97, "symmetry": "Ag", "relative_intensity": null, "raman_active": true, "kinetic_energy": "W 80%"}, {"frequency_cm-1": 107, "symmetry": "Ag", "relative_intensity": null, "raman_active": true, "kinetic_energy": "W 76%, O 17%"}, {"frequency_cm-1": 107, "symmetry": "Bg", "relative_intensity": null, "raman_active": true, "kinetic_energy": "W 89%"}, {"frequency_cm-1": 120, "symmetry": "Au (∥ b)", "relative_intensity": 0, "raman_active": false, "kinetic_energy": "W 91%"}, {"frequency_cm-1": 156, "symmetry": "Bu (⊥ b)", "relative_intensity": 1, "raman_active": false, "kinetic_energy": "W 85%"}, {"frequency_cm-1": 160, "symmetry": "Ag", "relative_intensity": null, "raman_active": true, "kinetic_energy": "W 83%"}, {"frequency_cm-1": 174, "symmetry": "Bg", "relative_intensity": null, "raman_active": true, "kinetic_energy": "W 48%, O 27%, Cr 23%"}, {"frequency_cm-1": 195, "symmetry": "Au (∥ b)", "relative_intensity": 0, "raman_active": false, "kinetic_energy": "W 60%, O 25%"}, {"frequency_cm-1": 199, "symmetry": "Bu (⊥ b)", "relative_intensity": 6, "raman_active": false, "kinetic_energy": "O 72%, Cr 17%"}, {"frequency_cm-1": 205, "symmetry": "Bg", "relative_intensity": null, "raman_active": true, "kinetic_energy": "O 69%, Cr 17%"}, {"frequency_cm-1": 209, "symmetry": "Ag", "relative_intensity": null, "raman_active": true, "kinetic_energy": "Li 64%, O 21%"}, {"frequency_cm-1": 223, "symmetry": "Au (∥ b)", "relative_intensity": 13, "raman_active": false, "kinetic_energy": "Li 77%"}, {"frequency_cm-1": 233, "symmetry": "Bu (⊥ b)", "relative_intensity": 21, "raman_active": false, "kinetic_energy": "O 69%, W 18%"}, {"frequency_cm-1": 234, "symmetry": "Bg", "relative_intensity": null, "raman_active": true, "kinetic_energy": "O 68%, W 22%"}, {"frequency_cm-1": 238, "symmetry": "Ag", "relative_intensity": null, "raman_active": true, "kinetic_energy": "O 56%, Cr 27%"}, {"frequency_cm-1": 259, "symmetry": "Au (∥ b)", "relative_intensity": 2, "raman_active": false, "kinetic_energy": "Cr 40%, O 33%, W 27%"}, {"frequency_cm-1": 263, "symmetry": "Bu (⊥ b)", "relative_intensity": 20, "raman_active": false, "kinetic_energy": "O 74%"}, {"frequency_cm-1": 269, "symmetry": "Bg", "relative_intensity": null, "raman_active": true, "kinetic_energy": "Cr 59%, O 37%"}, {"frequency_cm-1": 278, "symmetry": "Ag", "relative_intensity": null, "raman_active": true, "kinetic_energy": "O 74%"}, {"frequency_cm-1": 283, "symmetry": "Bu (⊥ b)", "relative_intensity": 3, "raman_active": false, "kinetic_energy": "O 82%, Li 16%"}, {"frequency_cm-1": 286, "symmetry": "Au (∥ b)", "relative_intensity": 2, "raman_active": false, "kinetic_energy": "O 98%"}, {"frequency_cm-1": 288, "symmetry": "Bg", "relative_intensity": null, "raman_active": true, "kinetic_energy": "Li 83%"}, {"frequency_cm-1": 291, "symmetry": "Au (∥ b)", "relative_intensity": 2, "raman_active": false, "kinetic_energy": "O 82%"}, {"frequency_cm-1": 296, "symmetry": "Bu (⊥ b)", "relative_intensity": 20, "raman_active": false, "kinetic_energy": "Li 70%, O 23%"}, {"frequency_cm-1": 306, "symmetry": "Ag", "relative_intensity": null, "raman_active": true, "kinetic_energy": "O 91%"}, {"frequency_cm-1": 313, "symmetry": "Bg", "relative_intensity": null, "raman_active": true, "kinetic_energy": "Li 66%, O 31%"}, {"frequency_cm-1": 318, "symmetry": "Bu (⊥ b)", "relative_intensity": 26, "raman_active": false, "kinetic_energy": "Li 80%, O 16%"}, {"frequency_cm-1": 321, "symmetry": "Bu (⊥ b)", "relative_intensity": 8, "raman_active": false, "kinetic_energy": "O 50%, Cr 41%"}, {"frequency_cm-1": 333, "symmetry": "Bg", "relative_intensity": null, "raman_active": true, "kinetic_energy": "O 72%, Li 17%"}, {"frequency_cm-1": 343, "symmetry": "Au (∥ b)", "relative_intensity": 2, "raman_active": false, "kinetic_energy": "O 90%"}, {"frequency_cm-1": 355, "symmetry": "Bu (⊥ b)", "relative_intensity": 13, "raman_active": false, "kinetic_energy": "O 71%, Cr 24%"}, {"frequency_cm-1": 360, "symmetry": "Ag", "relative_intensity": null, "raman_active": true, "kinetic_energy": "O 76%, Cr 21%"}, {"frequency_cm-1": 360, "symmetry": "Bg", "relative_intensity": null, "raman_active": true, "kinetic_energy": "O 75%, Cr 17%"}, {"frequency_cm-1": 360, "symmetry": "Au (∥ b)", "relative_intensity": 21, "raman_active": false, "kinetic_energy": "O 85%"}, {"frequency_cm-1": 379, "symmetry": "Au (∥ b)", "relative_intensity": 10, "raman_active": false, "kinetic_energy": "O 70%, Cr 23%"}, {"frequency_cm-1": 380, "symmetry": "Bu (⊥ b)", "relative_intensity": 17, "raman_active": false, "kinetic_energy": "O 56%, Cr 37%"}, {"frequency_cm-1": 388, "symmetry": "Ag", "relative_intensity": null, "raman_active": true, "kinetic_energy": "O 94%"}, {"frequency_cm-1": 398, "symmetry": "Ag", "relative_intensity": null, "raman_active": true, "kinetic_energy": "O 88%"}, {"frequency_cm-1": 398, "symmetry": "Bg", "relative_intensity": null, "raman_active": true, "kinetic_energy": "O 72%, Cr 19%"}, {"frequency_cm-1": 420, "symmetry": "Bu (⊥ b)", "relative_intensity": 16, "raman_active": false, "kinetic_energy": "O 75%, Cr 19%"}, {"frequency_cm-1": 423, "symmetry": "Bg", "relative_intensity": null, "raman_active": true, "kinetic_energy": "O 78%, Cr 19%"}, {"frequency_cm-1": 426, "symmetry": "Ag", "relative_intensity": null, "raman_active": true, "kinetic_energy": "O 96%"}, {"frequency_cm-1": 447, "symmetry": "Au (∥ b)", "relative_intensity": 14, "raman_active": false, "kinetic_energy": "O 96%"}, {"frequency_cm-1": 451, "symmetry": "Bg", "relative_intensity": null, "raman_active": true, "kinetic_energy": "O 85%"}, {"frequency_cm-1": 463, "symmetry": "Bu (⊥ b)", "relative_intensity": 6, "raman_active": false, "kinetic_energy": "O 86%"}, {"frequency_cm-1": 472, "symmetry": "Ag", "relative_intensity": null, "raman_active": true, "kinetic_energy": "O 91%"}, {"frequency_cm-1": 483, "symmetry": "Bg", "relative_intensity": null, "raman_active": true, "kinetic_energy": "O 73%"}, {"frequency_cm-1": 488, "symmetry": "Au (∥ b)", "relative_intensity": 19, "raman_active": false, "kinetic_energy": "O 97%"}, {"frequency_cm-1": 508, "symmetry": "Bg", "relative_intensity": null, "raman_active": true, "kinetic_energy": "O 97%", "motion": "stretches W–O"}, {"frequency_cm-1": 511, "symmetry": "Au (∥ b)", "relative_intensity": 0, "raman_active": false, "kinetic_energy": "O 94%", "motion": "stretches W–O"}, {"frequency_cm-1": 546, "symmetry": "Bu (⊥ b)", "relative_intensity": 40, "raman_active": false, "kinetic_energy": "O 91%", "motion": "stretches W–O"}, {"frequency_cm-1": 556, "symmetry": "Ag", "relative_intensity": null, "raman_active": true, "kinetic_energy": "O 97%", "motion": "stretches W–O"}, {"frequency_cm-1": 579, "symmetry": "Bu (⊥ b)", "relative_intensity": 62, "raman_active": false, "kinetic_energy": "O 96%", "motion": "stretches W–O"}, {"frequency_cm-1": 626, "symmetry": "Ag", "relative_intensity": null, "raman_active": true, "kinetic_energy": "O 89%", "motion": "stretches W–O"}, {"frequency_cm-1": 670, "symmetry": "Bg", "relative_intensity": null, "raman_active": true, "kinetic_energy": "O 97%", "motion": "stretches W–O"}, {"frequency_cm-1": 676, "symmetry": "Au (∥ b)", "relative_intensity": 3, "raman_active": false, "kinetic_energy": "O 97%", "motion": "stretches W–O"}, {"frequency_cm-1": 682, "symmetry": "Bu (⊥ b)", "relative_intensity": 8, "raman_active": false, "kinetic_energy": "O 96%", "motion": "stretches W–O"}, {"frequency_cm-1": 685, "symmetry": "Bg", "relative_intensity": null, "raman_active": true, "kinetic_energy": "O 93%", "motion": "stretches W–O"}, {"frequency_cm-1": 696, "symmetry": "Au (∥ b)", "relative_intensity": 50, "raman_active": false, "kinetic_energy": "O 96%", "motion": "stretches W–O"}, {"frequency_cm-1": 704, "symmetry": "Ag", "relative_intensity": null, "raman_active": true, "kinetic_energy": "O 96%", "motion": "stretches W–O"}, {"frequency_cm-1": 757, "symmetry": "Bu (⊥ b)", "relative_intensity": 100, "raman_active": false, "kinetic_energy": "O 91%", "motion": "stretches W–O"}, {"frequency_cm-1": 783, "symmetry": "Bg", "relative_intensity": null, "raman_active": true, "kinetic_energy": "O 92%", "motion": "stretches W–O"}, {"frequency_cm-1": 785, "symmetry": "Ag", "relative_intensity": null, "raman_active": true, "kinetic_energy": "O 91%", "motion": "stretches W–O"}, {"frequency_cm-1": 875, "symmetry": "Bg", "relative_intensity": null, "raman_active": true, "kinetic_energy": "O 99%", "motion": "stretches W–O"}, {"frequency_cm-1": 881, "symmetry": "Au (∥ b)", "relative_intensity": 19, "raman_active": false, "kinetic_energy": "O 98%", "motion": "stretches W–O"}, {"frequency_cm-1": 902, "symmetry": "Au (∥ b)", "relative_intensity": 0, "raman_active": false, "kinetic_energy": "O 95%", "motion": "stretches W–O"}, {"frequency_cm-1": 905, "symmetry": "Bu (⊥ b)", "relative_intensity": 3, "raman_active": false, "kinetic_energy": "O 97%", "motion": "stretches W–O"}, {"frequency_cm-1": 920, "symmetry": "Ag", "relative_intensity": null, "raman_active": true, "kinetic_energy": "O 97%", "motion": "stretches W–O"}]}, "ground_state": {"method": "r²SCAN+U", "program": "dft", "energy_above_hull_meV_per_atom": 0, "magnetic_order": "antiferromagnetic"}, "notes_on_the_results": {"notes": ["The Born charges, as means over directions and each element's atoms, are 1.39 for Li, 4.07 for Cr, 6.47 for W and −2.30 for O. A line's dipole needn't follow from the mean Born charges, since their principal values run from 3.43 to 4.92 for Cr, from 5.35 to 7.80 for W and from −4.83 to −0.86 for O."]}, "run_times": {"this_property": ["r²SCAN+U finite-difference Γ-point phonons with their ground state (24 atoms, 54 k-points, spin-polarised): 16 min on 16 vCPUs (AMD EPYC).", "r²SCAN+U single point with Berry-phase polarisation, 37 runs (24 atoms, 96 k-points, spin-polarised): 20 to 56 s each on 16 vCPUs, summing to 18 min.", "HSE06 single point (24 atoms, 16 k-points, spin-polarised): 41 s on 16 vCPUs (AMD EPYC).", "HSE06 DFPT permittivity and Born charges with their ground state (24 atoms, 16 k-points, further k-points of its own for the field's response, spin-polarised): 4.5 min on 32 vCPUs (AMD EPYC).", "Together these used 12 vCPU-hours."]}}